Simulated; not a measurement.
{"formula": "CaPb2Br6", "space_group": "R-3m", "property": "band gap", "method": {"name": "HSE06, without phonons or spin–orbit coupling, but for the values that name the coupling", "program": "dft", "known_error": "In our tests on 56 compounds of Tl, Pb or Bi, HSE06 without spin–orbit coupling missed the measured gap by 0.5 eV on average, and was usually too wide."}, "notes": ["The change that spin–orbit coupling makes to the gap is from HSE06 made self-consistent with it.", "If this is a halide perovskite, its gap with the coupling is far too narrow: in our tests by 0.5 eV with germanium, and in static cubic cells by 1.1 to 2.1 with tin and 1.5 with lead."], "structure": {"cell": {"a": 4.336, "c": 56.617}, "sites": [["Ca", "3a", 0, 0, 0], ["Pb", "6c", 0, 0, 0.4435], ["Br", "6c", 0, 0, 0.0799], ["Br", "6c", 0, 0, 0.1929], ["Br", "6c", 0, 0, 0.3068]], "relaxed_in": "r²SCAN+rVV10", "starting_structure": "a calculated one, made by putting other elements into a structure from the Materials Project or the Crystallography Open Database and relaxing it with the learned potential PET-OMat"}, "values": {"band_gap_eV": 3.52, "gap_type": "direct", "valence_top_at": "Γ", "conduction_bottom_at": "Γ", "least_direct_gap_eV": 3.52, "band_gap_with_spin_orbit_eV": 2.95, "least_direct_gap_with_spin_orbit_eV": 2.95}, "ground_state": {"method": "r²SCAN+rVV10", "program": "dft", "energy_above_hull_meV_per_atom": 31, "band_gap_eV": 3.03, "band_gap_with_spin_orbit_eV": 2.47, "magnetic_order": "none"}, "notes_on_the_results": {"notes": ["The remaining notes are on the crystal's structure and ground state.", "Another structure of this formula, one from Alexandria in space group C2/m, lies 18 meV per atom below the crystal."]}, "run_times": {"this_property": ["HSE06 single point with band energies (9 atoms, 25 k-points, bands at 4 k-points): 12 s on 16 vCPUs (Intel Xeon).", "HSE06 single point (9 atoms, 16 k-points): 4 s on 16 vCPUs (Intel Xeon).", "HSE06+SOC single point (9 atoms, 16 k-points): 17 s on 16 vCPUs (AMD EPYC).", "Together these used 8.8 vCPU-minutes."]}}